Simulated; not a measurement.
{"formula": "K2UGeO6", "space_group": "P4_2/m", "property": "Seebeck coefficient against doping and temperature", "of": {"carriers": "electrons"}, "method": {"name": "Boltzmann equation at a constant relaxation time, on r²SCAN's bands with spin–orbit coupling", "program": "The DFT code and BoltzTraP2 26.3.1", "known_error": "In our only tests with gaps over 1 eV in r²SCAN, on three oxides and TiCoSb, whose gaps reach 2.2 eV, it fell short of all 14 measured coefficients, typically by a third. Our checks add no k-points between the lines that a note describes, so a value can occasionally be off by several times what they show, above all where many bands cross near an edge, as in a supercell."}, "notes": ["Each mass is that of one parabolic band with as many electrons and the same conductivity or Seebeck coefficient.", "The values without an axis are for grains of all orientations side by side.", "While one sign of carrier conducts, the coefficient depends on how the relaxation time changes with energy, and not on its length. The second set of values has scattering in proportion to the density of states, which in doped crystals missed measurements by more, nearly always falling short, and sometimes had the wrong sign.", "Doping only moves the Fermi level in the static crystal's bands, which is crude at 10²¹ per cm³. Phonon drag and polarons are left out, and whether the crystal can be so doped or so heated isn't calculated.", "The remaining notes are on the crystal's structure and ground state.", "Where empty 5f levels set the gap, that in r²SCAN can be far narrower than a hybrid functional's, and we haven't tested it against measurement.", "With spin–orbit coupling a gap in r²SCAN is usually too narrow, so it needn't be nearer the real one than the gap without."], "caution": "Some of these results are doubtful; see the notes after them.", "values": {"net_doping_per_cm3": [1e+18, 1e+19, 1e+20, 1e+21], "seebeck_coefficient_microvolt_per_K": {"300 K": [-793, -594, -396, -191], "600 K": [-808, -609, -410, -206], "900 K": [-840, -643, -445, -246]}, "seebeck_coefficient_with_scattering_by_density_of_states_microvolt_per_K": {"300 K": [-793, -594, -396, -191], "600 K": [-822, -624, -425, -224], "900 K": [-913, -729, -531, -341]}, "seebeck_coefficient_by_axis_microvolt_per_K": {"a": {"300 K": [-791, -592, -393, -188], "600 K": [-806, -607, -408, -204], "900 K": [-833, -636, -438, -238]}, "c": {"300 K": [-799, -601, -402, -197], "600 K": [-814, -616, -417, -213], "900 K": [-859, -661, -463, -265]}}, "conductivity_over_relaxation_time_1e18_per_ohm_m_s": {"300 K": [4.2e-05, 0.00042, 0.0042, 0.037], "600 K": [2e-05, 0.0002, 0.0019, 0.018], "900 K": [1.4e-05, 0.00014, 0.0014, 0.013]}, "conductivity_over_relaxation_time_by_axis_1e18_per_ohm_m_s": {"a": {"300 K": [4.7e-05, 0.00047, 0.0047, 0.042], "600 K": [2.2e-05, 0.00022, 0.0021, 0.02], "900 K": [1.5e-05, 0.00015, 0.0015, 0.014]}, "c": {"300 K": [3.2e-05, 0.00032, 0.0032, 0.029], "600 K": [1.6e-05, 0.00016, 0.0015, 0.014], "900 K": [1.1e-05, 0.00011, 0.0011, 0.011]}}, "fermi_level_above_the_conduction_band_bottom_eV": {"300 K": [-0.23, -0.17, -0.11, -0.04], "600 K": [-0.47, -0.35, -0.23, -0.11], "900 K": [-0.71, -0.53, -0.35, -0.17]}, "conductivity_mass_in_electron_masses": {"300 K": [670, 670, 670, 750], "600 K": [1400, 1400, 1400, 1600], "900 K": [2100, 2100, 2100, 2200]}, "seebeck_mass_in_electron_masses": {"300 K": [10, 10, 10, 8.9], "600 K": [5.7, 5.7, 5.6, 5.1], "900 K": [4.9, 4.9, 4.9, 4.7]}, "highest_power_factor_over_relaxation_time_1e10_W_per_m_K2_s": {"300 K": 0.14, "600 K": 0.076, "900 K": 0.076}, "doping_at_that_power_factor_per_cm3": {"300 K": 9e+20, "600 K": 1e+21, "900 K": 1e+21}, "seebeck_coefficient_at_that_power_factor_microvolt_per_K": {"300 K": -205, "600 K": -206, "900 K": -246}, "gap_of_these_bands_eV": 2.28}, "structure": {"cell": {"a": 5.772, "c": 9.747}, "sites": [["K", "2c", 0, 0.5, 0], ["K", "2e", 0, 0, 0.25], ["U", "2d", 0, 0.5, 0.5], ["Ge", "2f", 0.5, 0.5, 0.25], ["O", "4j", 0.2056, 0.1197, 0], ["O", "8k", 0.2657, 0.3852, 0.3447]], "relaxed_in": "r²SCAN", "starting_structure": "a calculated one from the Open Quantum Materials Database"}, "ground_state": {"method": "r²SCAN", "program": "dft", "energy_above_hull_meV_per_atom": 0, "magnetic_order": "none"}, "notes_on_the_results": {"notes": ["Those differ slightly, which adds to the error of any difference between the runs, and can by itself fail a check.", "The electrons are so heavy that they may hop rather than move in bands, which the calculation assumes.", "The bands have a gap of 2.28 eV, against a gap of 2.55 eV without spin–orbit coupling. r²SCAN puts empty f bands too low and filled ones too high, so these results would be unreliable if the narrow f bands of U lay near a band edge, which this calculation doesn't tell.", "Within 0.3 eV of their bottom, the conduction bands have minima at R (one valley) and at A (one valley, 0.02 eV higher). Valleys with a barrier of under 15 meV between them count as one. Where two bands cross, the interpolation can make the crossing look like a valley.", "The electrons are so heavy that their band is probably the f band of U, so these values are unreliable.", "The sums count the calculated bands' states within 1.2 eV of the band edges, with BoltzTraP2's limit on the Fermi function's argument (fd._FD_XMAX) set to 60. For the second set, our script finds the mean squared velocity at each energy in bins of 0.005 meV, on up to eight randomly shifted k-meshes.", "BoltzTraP2 interpolated the bands from 180 k-points that symmetry leaves distinct, and misses further points near the edges by about 1 meV. The crystal's lattice planes lie up to 9.7 Å apart, so each k-point near a band edge was put on a line of 16 across the zone, at right angles to those planes. As a check, the sums were repeated with lines of half as many, and with a Fourier series that is smoother from one line to the next, each time with other random shifts. That changes the given tables of Seebeck coefficients and conductivities by 2% or less, with a coefficient's size taken as at least 86 μV/K and at most 500.", "At 900 K and light doping, the undoped crystal's own electrons and holes shrink the second set's values. Those values then hang on the gap.", "The highest power factor is sought among the dopings of 10¹⁷ to 10²¹ per cm³ that give the coefficient the carriers' own sign, and leave the Fermi level within 0.5 eV of the gap. At 600 and 900 K it is still rising at one of those limits."]}, "run_times": {"this_property": ["r²SCAN+SOC single point with band energies, 2 runs (20 atoms, 36 k-points): 12 s (bands at 28 k-points) and 25 s (bands at 46 k-points) on 16 vCPUs (AMD EPYC).", "r²SCAN+SOC single point with band energies (20 atoms, 36 k-points, bands at 152 k-points): 7.0 min on 16 vCPUs (Intel Xeon).", "BoltzTraP2, band interpolation and Boltzmann transport, 3 runs (20 atoms, 16 bands): from 21 s (180 irreducible k-points) to 27 s (100 irreducible k-points) on 4 vCPUs, summing to 72 s.", "BoltzTraP2, band interpolation and search for valleys (20 atoms, 16 bands, 34 irreducible k-points): 2 s on 4 vCPUs (Intel Xeon).", "Together these used 2.1 vCPU-hours."]}}